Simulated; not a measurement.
{"material": "Fm-3m PtSn₂(110) on Pmn2₁ WTe₂(001)", "family": "joints between two conductors", "design": {"substrate": "WTe2", "film": "PtSn2", "fit": 1}, "method": "One abrupt interface between two stoichiometric slabs in vacuum, at 0 K, with the film strained to the substrate. Indices are on the axes of each space group's standard setting. Each crystal was relaxed beforehand in r²SCAN+rVV10 in VASP. The learned potential PET-MAD ranked its faces and endings, and with D3 chose the arrangement, and but for magnetic metals and some other magnets set the film's thinning and inner displacements and each slab's far face, which DFT holds as they are. r²SCAN+rVV10 in our DFT code (PAW, 480 eV, dipole correction) relaxed up to 6 Å on each side of the interface, and the same atoms of each slab alone, for up to three pairs of endings. The values are those of the pair with the highest work of separation less the cost of its two cuts, which is the potential's less what the bare slabs gain in DFT.", "check_against_measurements": {"summary": "The works were compared with published values for 30 pairs. The 6 pairs of solid elements, whose values rest on estimated surface energies, were 0.27 J/m² off (root mean square), but the 24 of a metal on a carbide, nitride or boride, mostly measured as liquid drops and then raised by 28% (the median by which the solid metals' calculated surface energies exceed their liquids' measured surface tensions), were 1.3 J/m² too high on average, and their differences hardly beat predicting none (1.15 against 1.26 J/m²). The work functions of 41 faces, nearly all of elements, were 0.31 eV off, and 0.11 eV too low on average. Works between other compounds, and the distance, are unchecked. About a fifth of the library was added after this comparison: most of its magnets, ordered alloys and semimetals, every crystal of over 24 atoms, and those with Pr, Nd or a noble gas.", "properties": {"work of separation": {"bar": "missed, with an error in a change of 1.18 J/m², against a bar of 0.45 and 1.44 for predicting no change", "least_change_taken_as_resolved": "1.45 J/m²"}, "contact potential": {"bar": "missed, with an error in a change of 0.41 eV, against a bar of 0.30 and 0.82 for predicting no change", "least_change_taken_as_resolved": "0.45 eV"}}}, "warnings": ["Nothing tests how far the two crystals would react in time, or whether this interface could be grown. Other faces, endings or oxygen contents can give very different values."], "caution": "Some of these results are doubtful; see the notes after them.", "substrate": {"formula": "WTe2", "space_group": "Pmn2_1", "lattice_lengths_A": [3.497, 6.279, 14.387], "face": "(001)", "cells_in_the_ending": 1, "outer_planes_before_relaxing": "Te, Te at 0.6 Å, W₂ at 2.1 Å", "on_the_relaxed_bare_face": "each element's outermost atom lies at a depth of 0.0 Å for Te and 2.0 Å for W", "bare_work_function_eV": 4.67}, "film": {"formula": "PtSn2", "space_group": "Fm-3m", "lattice_lengths_A": [6.455, 6.455, 6.455], "face": "(110)", "cells_in_the_ending": 1, "outer_planes_before_relaxing": "PtSn₂, PtSn₂ at 2.3 Å", "on_the_relaxed_bare_face": "each element's outermost atom lies at a depth of 0.0 Å for Sn and 0.3 Å for Pt", "note": "The lattice lengths are the unstrained crystal's, and the bare levels the strained film's.", "bare_work_function_eV": 4.53}, "fit": "3 cells of PtSn₂(110) on 4 of WTe₂(001), with [001] along [010], in 87.8 Å² and 102 atoms; the film is strained by +2.1% and −2.7% in the plane and +0.2% along its normal", "values": {"work_of_separation_J_per_m2": 0.37, "shortest_distance_across_A": 3.57, "contact_potential_eV": -0.14}, "standard_errors": {}, "definitions": {"work_of_separation_J_per_m2": "The energy to part the interface into two relaxed slabs, with the film still strained.", "shortest_distance_across_A": "The shortest distance between an atom of the substrate and one of the film.", "contact_potential_eV": "The film's work function less the substrate's, on the bare faces that join."}, "search": ["the learned potential PET-MAD, with D3's dispersion, relaxed 32 placings, and has a work of separation of 0.50 J/m² for this one", "WTe₂ ends, before relaxing and in one cell of its face, in Te, Te at 0.6 Å, W₂ at 2.1 Å", "PtSn₂ ends, before relaxing and in one cell of its face, in PtSn₂, PtSn₂ at 2.3 Å"], "other_endings": [], "bonding": "shortest distance across 3.57 Å (Sn–Te, the film's atom first); contacts within 1.17 times their covalent radii and 0.7 Å of both atoms' shortest: none", "structure": {"cell_A": [[0.0, 6.279, 0.0], [-13.987, 0.0, 0.0], [0.0, 0.0, 40.32]], "symbols": "Te Te W W Te Te Te Te W W Te Te Te Te W W Te Te Te Te W W Te Te Te Te W W Te Te Te Te W W Te Te Te Te W W Te Te Te Te W W Te Te Pt Sn Sn Pt Sn Sn Pt Sn Sn Pt Sn Sn Pt Sn Sn Pt Sn Sn Pt Sn Sn Pt Sn Sn Pt Sn Sn Pt Sn Sn Pt Sn Sn Pt Sn Sn Pt Sn Sn Pt Sn Sn Pt Sn Sn Pt Sn Sn Pt Sn Sn Pt Sn Sn", "substrate_atoms": 48, "positions_from_the_learned_potential_A": [[-8.73, 1.88, 7.35], [-10.49, 4.99, 7.96], [-10.48, 2.51, 9.33], [-8.74, 0.27, 9.54], [-8.75, 4.06, 10.89], [-10.49, 0.9, 11.51], [-10.5, 3.64, 14.47], [-8.76, 0.46, 15.18], [-8.84, 2.98, 16.48], [-10.59, 5.23, 16.68], [-10.5, 1.41, 18.07], [-8.75, 4.63, 18.61], [-5.24, 1.88, 7.35], [-6.99, 4.99, 7.96], [-6.99, 2.51, 9.33], [-5.25, 0.27, 9.54], [-5.25, 4.06, 10.89], [-6.99, 0.9, 11.51], [-7.0, 3.57, 14.57], [-5.25, 0.49, 15.07], [-5.16, 2.96, 16.49], [-6.91, 5.22, 16.68], [-7.0, 1.44, 17.98], [-5.25, 4.56, 18.68], [-1.74, 1.88, 7.35], [-3.49, 4.99, 7.96], [-3.49, 2.51, 9.33], [-1.75, 0.27, 9.54], [-1.75, 4.06, 10.89], [-3.5, 0.9, 11.51], [-3.5, 3.63, 14.48], [-1.77, 0.46, 15.17], [-1.83, 2.96, 16.49], [-3.61, 5.24, 16.66], [-3.55, 1.43, 18.11], [-1.75, 4.66, 18.54], [-12.23, 1.88, 7.35], [-13.98, 4.99, 7.96], [-13.98, 2.51, 9.33], [-12.24, 0.27, 9.54], [-12.24, 4.06, 10.89], [0.0, 0.9, 11.51], [-0.01, 3.57, 14.56], [-12.23, 0.49, 15.07], [-12.18, 2.96, 16.48], [-13.88, 5.23, 16.67], [-13.94, 1.45, 18.02], [-12.25, 4.55, 18.69], [-11.02, 4.75, 32.72], [-8.69, 0.05, 32.96], [-8.69, 3.15, 32.97], [-8.69, 1.6, 30.53], [-11.02, 3.15, 30.6], [-11.02, 0.06, 30.6], [-11.02, 4.74, 28.3], [-8.69, 0.02, 28.3], [-8.69, 3.18, 28.3], [-8.69, 1.6, 26.02], [-11.02, 3.16, 26.02], [-11.02, 0.04, 26.02], [-11.03, 4.75, 23.78], [-8.69, 6.28, 23.75], [-8.69, 3.21, 23.76], [-8.69, 1.6, 21.63], [-10.99, 3.16, 21.43], [-11.0, 0.05, 21.36], [-1.7, 4.75, 32.72], [-13.36, 0.05, 32.96], [-13.35, 3.15, 32.97], [-13.35, 1.6, 30.53], [-1.7, 3.15, 30.6], [-1.69, 0.06, 30.6], [-1.69, 4.74, 28.3], [-13.35, 0.02, 28.3], [-13.35, 3.18, 28.3], [-13.35, 1.6, 26.02], [-1.69, 3.16, 26.02], [-1.69, 0.04, 26.02], [-1.69, 4.75, 23.76], [-13.34, 0.03, 23.7], [-13.34, 3.18, 23.71], [-13.36, 1.61, 21.51], [-1.69, 3.15, 21.44], [-1.69, 0.06, 21.43], [-6.36, 4.75, 32.72], [-4.03, 0.05, 32.96], [-4.03, 3.15, 32.97], [-4.03, 1.6, 30.53], [-6.36, 3.15, 30.6], [-6.36, 0.06, 30.6], [-6.36, 4.74, 28.3], [-4.02, 0.02, 28.3], [-4.02, 3.18, 28.3], [-4.03, 1.6, 26.02], [-6.36, 3.16, 26.02], [-6.36, 0.04, 26.02], [-6.34, 4.75, 23.77], [-4.04, 0.03, 23.69], [-4.03, 3.18, 23.7], [-4.01, 1.61, 21.48], [-6.39, 3.16, 21.43], [-6.38, 0.05, 21.36]], "relaxed_positions_A": [[-8.73, 1.88, 7.35], [-10.49, 4.99, 7.96], [-10.48, 2.51, 9.33], [-8.74, 0.27, 9.54], [-8.75, 4.06, 10.89], [-10.49, 0.9, 11.51], [-10.47, 3.71, 14.57], [-8.74, 0.6, 15.21], [-8.74, 3.08, 16.56], [-10.5, 5.31, 16.77], [-10.51, 1.52, 18.12], [-8.74, 4.7, 18.75], [-5.24, 1.88, 7.35], [-6.99, 4.99, 7.96], [-6.99, 2.51, 9.33], [-5.25, 0.27, 9.54], [-5.25, 4.06, 10.89], [-6.99, 0.9, 11.51], [-7.01, 3.71, 14.57], [-5.27, 0.59, 15.15], [-5.24, 3.08, 16.5], [-6.99, 5.31, 16.76], [-6.98, 1.52, 18.11], [-5.2, 4.7, 18.68], [-1.74, 1.88, 7.35], [-3.49, 4.99, 7.96], [-3.49, 2.51, 9.33], [-1.75, 0.27, 9.54], [-1.75, 4.06, 10.89], [-3.5, 0.9, 11.51], [-3.52, 3.69, 14.5], [-1.75, 0.58, 15.1], [-1.75, 3.07, 16.45], [-3.5, 5.31, 16.66], [-3.49, 1.51, 18.05], [-1.76, 4.7, 18.61], [-12.23, 1.88, 7.35], [-13.98, 4.99, 7.96], [-13.98, 2.51, 9.33], [-12.24, 0.27, 9.54], [-12.24, 4.06, 10.89], [0.0, 0.9, 11.51], [0.02, 3.69, 14.5], [-12.21, 0.59, 15.16], [-12.25, 3.08, 16.51], [-13.99, 5.32, 16.67], [-14.01, 1.51, 18.06], [-12.29, 4.7, 18.69], [-11.03, 4.78, 33.19], [-8.7, 0.09, 33.42], [-8.7, 3.18, 33.44], [-8.69, 1.64, 30.99], [-11.03, 3.18, 31.07], [-11.03, 0.1, 31.06], [-11.02, 4.78, 28.77], [-8.69, 0.06, 28.77], [-8.69, 3.22, 28.77], [-8.69, 1.64, 26.48], [-11.02, 3.2, 26.48], [-11.02, 0.08, 26.48], [-11.03, 4.78, 24.27], [-8.69, 6.31, 24.18], [-8.69, 3.24, 24.17], [-8.69, 1.62, 22.09], [-11.0, 3.22, 21.8], [-11.0, 0.05, 21.81], [-1.71, 4.78, 33.19], [-13.36, 0.09, 33.42], [-13.36, 3.18, 33.44], [-13.36, 1.64, 30.99], [-1.7, 3.18, 31.07], [-1.7, 0.1, 31.06], [-1.7, 4.78, 28.77], [-13.36, 0.06, 28.77], [-13.36, 3.22, 28.77], [-13.36, 1.64, 26.48], [-1.7, 3.2, 26.48], [-1.7, 0.08, 26.48], [-1.7, 4.78, 24.28], [-13.35, 0.04, 24.17], [-13.35, 3.23, 24.16], [-13.35, 1.63, 22.06], [-1.7, 3.21, 21.85], [-1.7, 0.06, 21.85], [-6.37, 4.78, 33.19], [-4.04, 0.09, 33.42], [-4.04, 3.18, 33.44], [-4.03, 1.64, 30.99], [-6.36, 3.18, 31.07], [-6.36, 0.1, 31.06], [-6.36, 4.78, 28.77], [-4.03, 0.06, 28.77], [-4.03, 3.22, 28.77], [-4.03, 1.64, 26.48], [-6.36, 3.2, 26.48], [-6.36, 0.08, 26.48], [-6.36, 4.78, 24.28], [-4.04, 0.04, 24.17], [-4.04, 3.23, 24.16], [-4.04, 1.63, 22.05], [-6.39, 3.22, 21.8], [-6.39, 0.06, 21.81]], "largest_force_eV_per_A": 0.049}, "notes_on_the_results": {"warnings": ["WTe₂ has few states at its Fermi level, which its faces, strain or doping can therefore move, and it's calculated without spin–orbit coupling."]}, "run_times": ["structure search with the learned potential PET-MAD and D3 (102 atoms): 111 s on 16 vCPUs (AMD EPYC).", "r²SCAN+rVV10 relaxation of a slab in our DFT code, 3 runs (48 to 102 atoms): 85 to 1,538 s each on 16 vCPUs (AMD EPYC).", "r²SCAN+rVV10 single point of a slab in our DFT code (102 atoms): 419 s on 60 vCPUs (Intel Xeon).", "r²SCAN+rVV10 single point of a slab in our DFT code, 2 runs (48 to 54 atoms): 131 to 182 s each on 16 vCPUs (AMD EPYC)."]}